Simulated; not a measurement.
{"formula": "Zn2P2O7", "space_group": "C2/c", "property": "band gap under pressure", "method": {"name": "r²SCAN, from cells of slightly less and more volume with the shape and atoms relaxed, at 0 K", "program": "dft", "known_error": "In our tests of r²SCAN on nine mostly stiff crystals without moments, the gap's dE/d ln V was on average 1.0 eV from the measured one and its dE/dP 7 meV per GPa, though a soft crystal's error per GPa can be many times that."}, "notes": ["The remaining notes are on the crystal's structure and ground state.", "The gap in r²SCAN is typically 20 to 30% too narrow, by our tests."], "caution": "Some of these results are doubtful; see the notes after them.", "values": {"gap_slope_with_pressure_meV_per_GPa": null, "gap_slope_with_log_volume_eV": null, "least_direct_gap_slope_with_log_volume_eV": null, "hydrostatic_bulk_modulus_GPa": 101}, "structure": {"cell": {"a": 19.649, "b": 8.263, "c": 9.131, "beta": 99.79}, "sites": [["Zn", "8f", 0.0143, 0.1873, 0.0399], ["Zn", "8f", 0.1632, 0.3184, 0.1617], ["Zn", "8f", 0.1842, 0.3117, 0.7104], ["P", "8f", 0.0658, 0.4794, 0.8614], ["P", "8f", 0.1027, 0.0083, 0.3198], ["P", "8f", 0.2385, 0.0199, 0.5374], ["O", "4e", 0, 0.5897, 0.25], ["O", "8f", 0.0405, 0.0062, 0.9], ["O", "8f", 0.0495, 0.3616, 0.4272], ["O", "8f", 0.0829, 0.3438, 0.9759], ["O", "8f", 0.0942, 0.152, 0.2127], ["O", "8f", 0.1199, 0.1445, 0.7466], ["O", "8f", 0.1233, 0.493, 0.7677], ["O", "8f", 0.1642, 0.0623, 0.4488], ["O", "8f", 0.2113, 0.4896, 0.5729], ["O", "8f", 0.2344, 0.1419, 0.1168], ["O", "8f", 0.2454, 0.3394, 0.3547]], "relaxed_in": "r²SCAN", "starting_structure": "a measured one from the Crystallography Open Database"}, "ground_state": {"method": "r²SCAN", "program": "dft", "energy_above_hull_meV_per_atom": 0, "band_gap_eV": 4.56, "magnetic_order": "none"}, "notes_on_the_results": {"notes": ["With 2% less and more volume (steps of 0.02 in ln V), and the shape and atoms relaxed, the pressure changes by +2.02 and −2.02 GPa, which is a bulk modulus of 101 GPa. Each 1% of volume changes a by 0.32%, b by 0.22% and c by 0.38%, and the angles too.", "The r²SCAN gap changes by +91 meV when squeezed and by −104 meV when stretched. Those make no single slope. The squeezed side alone gives a dE/d ln V of −4.55 eV and the stretched side −5.22, and neither counts as a result.", "The least direct gap changes by +95 meV when squeezed and by −110 meV when stretched. Those make no single slope. The squeezed side alone gives a dE/d ln V of −4.75 eV and the stretched side −5.50, and neither counts as a result."]}, "run_times": {"this_property": ["r²SCAN relaxation in a fixed cell, 7 runs (66 atoms, 64 k-points): from 81 s (2 steps) to 2.5 min (7 steps) on 16 vCPUs (Intel Xeon), summing to 13 min.", "r²SCAN single point with band energies, 3 runs (66 atoms, 15 k-points): from 20 s to 40 s (both of those: bands at 31 k-points) on 16 vCPUs, summing to 92 s.", "Together these used 3.8 vCPU-hours."]}}